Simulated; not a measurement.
{"kind": "a ferroelectric domain wall in a random alloy", "material": "Al₀.₇₅₀Mg₀.₁₆₇Ta₀.₀₈₃N", "phase": "wurtzite (P6₃mc), whose non-polar parent has flat hexagonal layers. That phase is assumed, and needn't be the stable one, nor switch in practice", "condition": "on its own relaxed lattice", "wall": "180° wall on (10-10), the zigzag inversion boundary IDB*", "method": "Plane-wave PAW DFT at 0 K, with no applied field and no zero-point energy, in the DFT code, whose builds are named with the runs below. The main method is r²SCAN+rVV10, on whose forces the structures were relaxed. The periodic cell has 216 sites and two walls, and is 25 Å long. It holds one random arrangement (number 1), with the guests spread evenly over the planes, and its lattice is the single domain's, relaxed in the host's shape. The wall's energy is the mean of four walls, from two cells in which the domains have changed places, so that the alloy's local preference for either domain cancels. One wall was then put at four places, 2.8 Å apart, which climbing elastic bands join, with the wall held flat, so that all the rows of atoms in one plane reverse together. A wall that moves row by row meets lower barriers. The learned potential PET-MAD proposed starts and steps. It relaxed 6 shaken copies of each single domain, 11 of each place of the wall and several starting paths for each band, and DFT tried the lowest. A copy of a single domain in which a row had reversed wasn't counted, though in a rich alloy one can be lower. The values in r²SCAN, PBEsol, LDA and HSE06 are single points on the main method's structures, stretched as each one's lattice of the pure host is, which tend to agree better than separate relaxations would. In a rich alloy the pure host's stretch leaves the other methods under stress. The DFT code's energies are on a shifted 2×2×1 k-mesh, at a cutoff of 540 eV (510 in HSE06). Its search for lower electronic states was on for each of those points, which were closed shells, without spin.", "numerical_checks": "One arrangement in a small cell is only a sample. Along one series of AlScN the wall's energy strayed from a smooth trend by up to about 20%. Barriers hold only for the cell that is named, since in AlN eight lone defects' effects on one changed by 100% of their mean size, on average, in a cell of twice the area.", "series": ["The 180° wall on (10-10), the zigzag inversion boundary IDB*, in AlN alloyed with Mg and Ta in the ratio 2:1, in arrangement 1, changing the share of its Al that is replaced", "The 180° wall on (10-10), the zigzag inversion boundary IDB*, in AlN with about 25% of its Al replaced, in arrangement 1, changing the guests"], "lab_check": "No measured barrier or binding energy was found, nor any directly measured wall energy, so those are unchecked. The main method met five of six marks on walls' structure and gap, which were set beforehand. At GaN's (10-10) wall one domain's Ga layers lie 7.5 pm along c from the other's N layers, against a measured 8 ± 1 (7% less), and the wall expands by 4.7 pm, against 0 ± 4, which is the miss (1.7% of the planes' spacing; Labat et al., doi:10.1021/acsnano.5b03857). That plane is lower than (11-20), as is seen. The gap there is unchanged within 0.4%, where luminescence suggests a fall of 0.55% (arXiv:1607.04036). That met its mark only barely, so small changes of a gap shouldn't be trusted. In GaN with 31% Sc, the steps between facing columns are 2% larger for the metals, and 15% smaller for N, than those imaged in a film that its authors modelled at that share (arXiv:2312.08645).", "wall_energy_mJ_per_m2": {"r²SCAN+rVV10": 188, "r²SCAN": 180, "PBEsol": 181, "LDA": 190, "HSE06": 178}, "mean_barrier_of_the_three_steps_in_both_directions_mJ_per_m2": {"r²SCAN+rVV10": 328, "r²SCAN": 329, "PBEsol": 295, "LDA": 308, "HSE06": 323}, "agreement": "The methods agree on the sign of the wall's energy, and span 6% of the largest value. The methods agree on the sign of the mean barrier to one step of the wall, and span 10% of the largest value.", "frame": "The wall lies in the xy plane, with the domain A above it and B below, and a step moves it upwards, so that B grows. From the non-polar parent, A's cations are shifted against its anions towards +x, and B's towards −x, and at a 90° wall both towards +z as well. A row is a line of atoms along x.", "steps": [{"band": 1, "cations_in_the_rows_that_reverse": {"Al": 9, "Mg": 2, "Ta": 1}, "barrier_upwards_and_downwards_eV": {"r²SCAN+rVV10": [1.907, 2.254], "r²SCAN": [1.918, 2.259], "PBEsol": [1.74, 2.079], "LDA": [1.786, 2.125], "HSE06": [1.873, 2.223]}}, {"band": 2, "cations_in_the_rows_that_reverse": {"Al": 11, "Mg": 2, "Ta": 1}, "barrier_upwards_and_downwards_eV": {"r²SCAN+rVV10": [1.485, 1.707], "r²SCAN": [1.492, 1.727], "PBEsol": [1.332, 1.508], "LDA": [1.376, 1.558], "HSE06": [1.444, 1.692]}}, {"band": 3, "cations_in_the_rows_that_reverse": {"Al": 9, "Mg": 2, "Ta": 1}, "barrier_upwards_and_downwards_eV": {"r²SCAN+rVV10": [2.203, 2.159], "r²SCAN": [2.227, 2.168], "PBEsol": [1.973, 1.953], "LDA": [2.027, 2.01], "HSE06": [2.184, 2.105]}}], "in_r²SCAN+rVV10": {"lattice_Å": {"a": 3.192, "c": 4.978}, "shift_between_the_domains_as_a_share_of_the_pure_host's": 0.927, "wall's_area_in_the_cell_Å2": 95.3, "pure_host's_wall_energy_mJ_per_m2": 257, "bonds_and_charges": {"about": "An ion's neighbours are the counter-ions within 1.27 times the mean of its three shortest bonds.", "in_a_single_domain": {"Al": {"ions_by_number_of_neighbours": {"4": 81}, "shortest_mean_longest_bond_Å": [1.733, 1.902, 2.09], "least_and_most_Bader_charge": [2.48, 2.51]}, "N": {"least_and_most_Bader_charge": [-2.5, -1.86]}, "Mg": {"ions_by_number_of_neighbours": {"4": 18}, "shortest_mean_longest_bond_Å": [1.941, 2.055, 2.262], "least_and_most_Bader_charge": [1.69, 1.7]}, "Ta": {"ions_by_number_of_neighbours": {"4": 7, "5": 2}, "shortest_mean_longest_bond_Å": [1.882, 1.98, 2.44], "least_and_most_Bader_charge": [2.5, 2.57]}}, "within_2.9_Å_of_the_walls": {"Al": {"ions_by_number_of_neighbours": {"4": 36}, "shortest_mean_longest_bond_Å": [1.805, 1.897, 2.093], "least_and_most_Bader_charge": [2.49, 2.51]}, "N": {"least_and_most_Bader_charge": [-2.51, -1.95]}, "Mg": {"ions_by_number_of_neighbours": {"3": 1, "4": 7}, "shortest_mean_longest_bond_Å": [1.951, 2.052, 2.265], "least_and_most_Bader_charge": [1.69, 1.7]}, "Ta": {"ions_by_number_of_neighbours": {"4": 3, "5": 1}, "shortest_mean_longest_bond_Å": [1.914, 1.984, 2.262], "least_and_most_Bader_charge": [2.52, 2.6]}}}}, "gap_on_the_k-mesh,_which_misses_Γ,_in_a_single_domain_and_with_the_walls_eV": {"r²SCAN+rVV10": [1.53, 1.59], "HSE06": [2.29, 2.36]}, "structure_in_r²SCAN+rVV10": {"about": "The atoms within 2.9 Å of the plane where the domains were joined, in Å.", "cell": [[9.957, 0.0, 0.0], [0.0, 9.576, 0.0], [-0.04, 1.592, 24.928]], "atoms": ["Al -0.315 6.302 -1.801", "N 2.769 6.510 -1.872", "Al -0.237 0.031 -1.909", "N 2.547 -0.036 -1.842", "Al -0.313 3.240 -1.853", "N 2.783 3.102 -1.927", "Al 4.671 6.341 -1.866", "N 7.697 6.311 -1.916", "Mg 4.592 0.076 -1.871", "N 7.714 0.046 -1.907", "Al 4.623 3.149 -1.860", "N 7.716 3.225 -1.891", "Al 2.091 8.020 -0.951", "N 0.004 7.955 -0.899", "Al 2.111 1.616 -0.995", "N 0.175 1.618 -1.116", "Mg 2.284 4.726 -0.880", "N 0.136 4.799 -0.869", "Ta 7.296 7.987 -0.983", "N 5.360 7.870 -0.925", "Al 7.172 1.677 -0.964", "N 5.321 1.701 -0.935", "Al 7.068 4.709 -1.018", "N 5.165 4.791 -0.961", "Al 0.368 7.994 1.005", "N 2.230 7.865 0.875", "Mg 0.279 1.626 0.936", "N 2.326 1.699 0.816", "Al 0.421 4.716 0.983", "N 2.283 4.802 1.148", "Al 5.187 8.013 0.973", "N 7.279 8.015 1.022", "Al 5.268 1.630 0.914", "N 7.316 1.596 0.944", "Al 5.128 4.741 0.933", "N 7.184 4.736 0.905", "Mg 2.780 9.630 1.821", "N -0.267 9.443 1.967", "Al 2.830 3.130 1.850", "N -0.293 3.320 1.923", "Al 2.803 6.397 1.876", "N -0.279 6.369 1.885", "Al 7.862 9.680 1.868", "N 4.887 9.584 1.838", "Al 7.840 3.137 1.883", "N 4.724 3.176 1.738", "Ta 7.758 6.301 1.845", "N 4.796 6.412 1.825"]}, "run_times": ["r²SCAN+rVV10 relaxation of the unit cell, with starts or steps proposed by the learned potential PET-MAD, and its Berry phases (4 atoms): 26 s on 8 vCPUs (AMD EPYC).", "r²SCAN+rVV10 relaxations and elastic bands of a clean wall in the DFT code, with starts or steps proposed by the learned potential PET-MAD (36 atoms): 259 s on 8 vCPUs (AMD EPYC).", "r²SCAN+rVV10 single points, with a search for lower electronic states (36 atoms): 39 s on 8 vCPUs (AMD EPYC).", "r²SCAN+rVV10 relaxations of the alloy's two single domains, in the DFT code, with starts or steps proposed by the learned potential PET-MAD (216 atoms): 944 s on 16 vCPUs (Intel Xeon).", "r²SCAN+rVV10 relaxations of the alloy with the wall at one place, in the DFT code, with starts or steps proposed by the learned potential PET-MAD, 5 runs (216 atoms): 365 to 553 s each on 16 vCPUs (AMD EPYC, Intel Xeon).", "r²SCAN+rVV10 elastic bands of one step of the wall, in the DFT code, with starts or steps proposed by the learned potential PET-MAD, 3 runs (216 atoms): 1,379 to 3,324 s each on 16 vCPUs (AMD EPYC, Intel Xeon).", "r²SCAN+rVV10 single points, with a search for lower electronic states (216 atoms): 1,337 s on 16 vCPUs (AMD EPYC).", "r²SCAN relaxation of the unit cell, with starts or steps proposed by the learned potential PET-MAD, and its Berry phases (4 atoms): 22 s on 8 vCPUs (AMD EPYC).", "r²SCAN single points, with a search for lower electronic states (216 atoms): 1,077 s on 16 vCPUs (AMD EPYC).", "PBEsol relaxation of the unit cell, with starts or steps proposed by the learned potential PET-MAD, and its Berry phases (4 atoms): 20 s on 8 vCPUs (AMD EPYC).", "PBEsol single points, with a search for lower electronic states (216 atoms): 419 s on 16 vCPUs (Intel Xeon).", "LDA relaxation of the unit cell, with starts or steps proposed by the learned potential PET-MAD, and its Berry phases (4 atoms): 17 s on 8 vCPUs (AMD EPYC).", "LDA single points, with a search for lower electronic states (216 atoms): 454 s on 16 vCPUs (Intel Xeon).", "HSE06 relaxation of the unit cell, with starts or steps proposed by the learned potential PET-MAD (4 atoms): 19 s on 8 vCPUs (AMD EPYC).", "HSE06 single points, with a search for lower electronic states (216 atoms): 9,529 s on 16 vCPUs (AMD EPYC)."]}